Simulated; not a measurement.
{"formula": "C16H20MnN10O4S2", "space_group": "P-1", "property": "electric field gradients and quadrupole couplings", "method": {"name": "r²SCAN+rVV10", "program": "dft", "known_error": "In our tests on 74 crystals, none a known magnet or with a U, 83 quadrupole couplings lay typically 10% from the measured ones, but small ones can be far off, and in four salts with nearly degenerate d orbitals Fe's Mössbauer splittings were mostly 1.6 to 3 times too large."}, "notes": ["The gradients are for atoms at rest. Vzz is the tensor's principal value of largest size. A coupling is the size of eQVzz/h, for the isotope's tabulated quadrupole moment Q (Stone, IAEA, INDC(NDS)-0833, 2021). A site's number counts its element's sites in the structure's order.", "The gradients are those of the magnetic state, whose order, uneven filling of the orbitals or slight distortion can give a site a gradient or an asymmetry that the structure's symmetry forbids. Where it makes a site's atoms differ, the largest is given. An NQR line leaves out the hyperfine field of that order, which would split it.", "Our tests had no ²H, and no ¹⁴N in a molecule. Where water or a CH₃, NH₃ or NH₄ group turns, a measured coupling is an average, and can be far smaller.", "The remaining notes are on the crystal's structure and ground state.", "Without a U, the gap in r²SCAN+rVV10 of a compound with moments on an open d shell can be several times too narrow.", "r²SCAN+rVV10 can choose the wrong magnetic order, or give one to a crystal that really has none."], "caution": "Some of these results are doubtful; see the notes after them.", "structure": {"cell": {"a": 6.493, "b": 9.223, "c": 10.156, "alpha": 66.63, "beta": 79.55, "gamma": 73.78}, "sites": [["Mn", "1a", 0, 0, 0], ["C", "2i", 0.0691, 0.2109, 0.3404], ["C", "2i", 0.111, 0.7107, 0.302], ["C", "2i", 0.2, 0.621, 0.4329], ["C", "2i", 0.2738, 0.2808, 0.9251], ["C", "2i", 0.317, 0.8961, 0.245], ["C", "2i", 0.3501, 0.6743, 0.4717], ["C", "2i", 0.4153, 0.8134, 0.3743], ["C", "2i", 0.4215, 0.1249, 0.5979], ["O", "2i", 0.0744, 0.847, 0.6737], ["O", "2i", 0.2464, 0.848, 0.8946], ["N", "2i", 0.1197, 0.3476, 0.2445], ["N", "2i", 0.1653, 0.8483, 0.2099], ["N", "2i", 0.1809, 0.1333, 0.4603], ["N", "2i", 0.1978, 0.1712, 0.9454], ["N", "2i", 0.3306, 0.1983, 0.479], ["H", "2i", -0.0094, 0.674, 0.2687], ["H", "2i", 0.0435, 0.4045, 0.1533], ["H", "2i", 0.1406, 0.0296, 0.5375], ["H", "2i", 0.1526, 0.5102, 0.5039], ["H", "2i", 0.1894, 0.8184, 0.8278], ["H", "2i", 0.2484, 0.3814, 0.2557], ["H", "2i", 0.3417, 0.7515, 0.955], ["H", "2i", 0.3622, 1.0053, 0.1669], ["H", "2i", 0.3798, 0.016, 0.6813], ["H", "2i", 0.4163, 0.6101, 0.5754], ["S", "2i", 0.377, 0.4328, 0.8989]], "relaxed_in": "r²SCAN+rVV10", "starting_structure": "a measured one from the Crystallography Open Database"}, "values": {"sites": {"Mn": {"Vzz_1e21_V_per_m2": -3.34, "asymmetry": 0.82, "Vzz_axis": "towards a neighbouring N", "isotope": "55Mn", "quadrupole_coupling_size_MHz": 26.7, "highest_NQR_line_MHz": 7.26}, "C1": {"Vzz_1e21_V_per_m2": 2.46, "asymmetry": 0.31}, "C2": {"Vzz_1e21_V_per_m2": 3.03, "asymmetry": 0.78}, "C3": {"Vzz_1e21_V_per_m2": 2.87, "asymmetry": 0.13}, "C4": {"Vzz_1e21_V_per_m2": -3.32, "asymmetry": 0.02}, "C5": {"Vzz_1e21_V_per_m2": 3.13, "asymmetry": 0.69}, "C6": {"Vzz_1e21_V_per_m2": 3.99, "asymmetry": 0.09}, "C7": {"Vzz_1e21_V_per_m2": 2.64, "asymmetry": 0.32}, "C8": {"Vzz_1e21_V_per_m2": 2.33, "asymmetry": 0.49}, "O1": {"Vzz_1e21_V_per_m2": 11.9, "asymmetry": 0.88, "isotope": "17O", "quadrupole_coupling_size_MHz": 7.35, "highest_NQR_line_MHz": 1.98}, "O2": {"Vzz_1e21_V_per_m2": -13.8, "asymmetry": 0.78, "isotope": "17O", "quadrupole_coupling_size_MHz": 8.51, "highest_NQR_line_MHz": 2.34}, "N1": {"Vzz_1e21_V_per_m2": -8.29, "asymmetry": 0.21, "isotope": "14N", "quadrupole_coupling_size_MHz": 4.1, "highest_NQR_line_MHz": 3.29}, "N2": {"Vzz_1e21_V_per_m2": -7.63, "asymmetry": 0.21, "isotope": "14N", "quadrupole_coupling_size_MHz": 3.77, "highest_NQR_line_MHz": 3.03}, "N3": {"Vzz_1e21_V_per_m2": -9.27, "asymmetry": 0.6, "isotope": "14N", "quadrupole_coupling_size_MHz": 4.58, "highest_NQR_line_MHz": 4.12}, "N4": {"Vzz_1e21_V_per_m2": -3.24, "asymmetry": 0.13, "isotope": "14N", "quadrupole_coupling_size_MHz": 1.6, "highest_NQR_line_MHz": 1.25}, "N5": {"Vzz_1e21_V_per_m2": -10.8, "asymmetry": 0.29, "isotope": "14N", "quadrupole_coupling_size_MHz": 5.33, "highest_NQR_line_MHz": 4.39}, "H1": {"Vzz_1e21_V_per_m2": 2.79, "asymmetry": 0.07, "isotope": "2H", "quadrupole_coupling_size_MHz": 0.193, "highest_NQR_line_MHz": 0.148}, "H2": {"Vzz_1e21_V_per_m2": 3.72, "asymmetry": 0.17, "isotope": "2H", "quadrupole_coupling_size_MHz": 0.257, "highest_NQR_line_MHz": 0.203}, "H3": {"Vzz_1e21_V_per_m2": 2.62, "asymmetry": 0.27, "isotope": "2H", "quadrupole_coupling_size_MHz": 0.181, "highest_NQR_line_MHz": 0.148}, "H4": {"Vzz_1e21_V_per_m2": 2.91, "asymmetry": 0.07, "isotope": "2H", "quadrupole_coupling_size_MHz": 0.201, "highest_NQR_line_MHz": 0.154}, "H5": {"Vzz_1e21_V_per_m2": 3.3, "asymmetry": 0.12, "isotope": "2H", "quadrupole_coupling_size_MHz": 0.228, "highest_NQR_line_MHz": 0.178}, "H6": {"Vzz_1e21_V_per_m2": 3.7, "asymmetry": 0.16, "isotope": "2H", "quadrupole_coupling_size_MHz": 0.256, "highest_NQR_line_MHz": 0.202}, "H7": {"Vzz_1e21_V_per_m2": 3.83, "asymmetry": 0.11, "isotope": "2H", "quadrupole_coupling_size_MHz": 0.265, "highest_NQR_line_MHz": 0.206}, "H8": {"Vzz_1e21_V_per_m2": 2.75, "asymmetry": 0.08, "isotope": "2H", "quadrupole_coupling_size_MHz": 0.19, "highest_NQR_line_MHz": 0.146}, "H9": {"Vzz_1e21_V_per_m2": 2.57, "asymmetry": 0.1, "isotope": "2H", "quadrupole_coupling_size_MHz": 0.178, "highest_NQR_line_MHz": 0.138}, "H10": {"Vzz_1e21_V_per_m2": 2.8, "asymmetry": 0.03, "isotope": "2H", "quadrupole_coupling_size_MHz": 0.193, "highest_NQR_line_MHz": 0.147}, "S": {"Vzz_1e21_V_per_m2": 21.2, "asymmetry": 0.07, "isotope": "33S", "quadrupole_coupling_size_MHz": 35.6, "highest_NQR_line_MHz": 17.8}}}, "ground_state": {"method": "r²SCAN+rVV10", "program": "dft", "energy_above_hull_meV_per_atom": 193, "magnetic_order": "ferromagnetic", "kind_of_order_is_decided_in_this_method": false}, "notes_on_the_results": {"notes": ["By Löwdin's projections, Mn's d orbitals hold 5.20 electrons, and dxy + dx²−y² − (dxz + dyz)/2 − dz² is −0.01, with z along the axis of Vzz. These counts move charge from anions to cations, so they compare only between sites with like neighbours, and to about 0.03 electron. A positive imbalance makes Vzz more positive, but uneven p orbitals, which aren't counted, often outweigh it.", "Where the asymmetry is near 1, Vzz's sign and axis say little.", "The remaining notes are on the crystal's structure and ground state.", "Its volume ends 7% smaller than in the measured structure from which it began. The calculation leaves out thermal and zero-point expansion.", "The magnetic order is undecided, since the lowest states are too close to rank with confidence."]}, "run_times": {"this_property": ["r²SCAN+rVV10 single point with electric field gradients (53 atoms, 72 k-points, spin-polarised): 84 s on 16 vCPUs (AMD EPYC).", "r²SCAN+rVV10 single point (53 atoms, 72 k-points, spin-polarised): 1.9 min on 16 vCPUs (AMD EPYC).", "Together these used 54 vCPU-minutes."]}}